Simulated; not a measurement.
{"formula": "MnNiPtZn", "space_group": "I-4m2", "property": "relaxed structure and formation energy", "method": {"name": "r²SCAN", "program": "our DFT code", "known_error": "On magnetic metals in our tests, it missed measured formation enthalpies by 0.08 eV per atom and volumes by 2% on average. Its competing phases and elements may have used any of our builds. Put on one zero, their energies agreed within 0.13 meV per atom in nine of ten, but about one magnetic run in fifty ended in another state."}, "notes": ["A learned potential took the relaxation's first steps, and DFT finished it. No distortion of lower symmetry was looked for, except any that an order of spins or orbitals brings, so the crystal may be unstable against one.", "The values with spin–orbit coupling rest on a further run, with no atom moved and the spins started along c. All the others leave it out. In our tests on six compounds, our DFT code and VASP differed by 0.01 eV per atom on average in the coupling's effect on the formation energy.", "The hull is built from a list of measured and predicted phases of these elements, in the same method. Most of those were relaxed by a learned potential and then loosely by DFT, which in a few left the potential's cell as it was.", "In our tests the cohesive energies of 22 transition metals missed by 0.4 eV per atom on average, and a compound carries its elements' errors in proportion.", "The states at the Fermi level are averaged over about 0.1 eV.", "Our list of phases has no other structure of this formula, so none was compared.", "r²SCAN can give a metal moments that are too large, or that the real one lacks, and can choose the wrong order."], "structure": {"cell": {"a": 3.882, "c": 7.014}, "sites": [["Mn", "2a", 0, 0, 0], ["Ni", "2c", 0, 0.5, 0.25], ["Pt", "2d", 0, 0.5, 0.75], ["Zn", "2b", 0, 0, 0.5]], "relaxed_in": "r²SCAN", "before_relaxation": {"source": "a calculated one from the Open Quantum Materials Database", "space_group": "I-4m2", "cell": {"a": 3.94, "c": 6.925}, "sites": [["Mn", "2a", 0, 0, 0], ["Ni", "2c", 0, 0.5, 0.25], ["Pt", "2d", 0, 0.5, 0.75], ["Zn", "2b", 0, 0, 0.5]]}}, "values": {"formation_energy_eV_per_atom": -0.489, "energy_above_hull_meV_per_atom": 18, "cohesive_energy_eV_per_atom": 4.25, "band_gap_eV": 0.0, "states_at_fermi_level_per_eV_per_atom": 0.19, "unenhanced_sommerfeld_coefficient_mJ_per_K2_per_mol_of_atoms": 0.45, "density_g_per_cm3": 11.76, "volume_Å3_per_atom": 13.21, "magnetic_order": "antiferromagnetic", "kind_of_order_is_decided_in_this_method": true, "net_moment_μB_per_formula_unit": 0.0, "formation_energy_with_spin_orbit_eV_per_atom": -0.479, "band_gap_with_spin_orbit_eV": 0.0, "states_at_fermi_level_with_spin_orbit_per_eV_per_atom": 0.19, "dimensions_of_bonding": 3, "is_polar": false, "nearest_neighbours_Å": {"Mn–Ni": 2.62, "Mn–Pt": 2.62, "Ni–Zn": 2.62}, "neighbours": {"Mn": "4 Ni at 2.62 Å, 4 Pt at 2.62 Å and 4 Zn at 2.74 Å [cuboctahedron]", "Ni": "4 Mn at 2.62 Å, 4 Zn at 2.62 Å and 4 Pt at 2.74 Å [cuboctahedron]", "Pt": "4 Mn at 2.62 Å, 4 Zn at 2.62 Å and 4 Ni at 2.74 Å [cuboctahedron]", "Zn": "4 Ni at 2.62 Å, 4 Pt at 2.62 Å and 4 Mn at 2.74 Å [cuboctahedron]"}, "shortest_distances_of_other_pairs_Å": {"Mn–Mn": 3.88, "Ni–Ni": 3.88, "Pt–Pt": 3.88, "Zn–Zn": 3.88}, "lowest_mixture_of_other_formulas": [{"formula": "MnPt", "space_group": "P4/mmm", "share_of_atoms": 0.5, "formation_energy_eV_per_atom": -0.76, "structure_is_from": "the Materials Project"}, {"formula": "NiZn", "space_group": "P4/mmm", "share_of_atoms": 0.5, "formation_energy_eV_per_atom": -0.254, "structure_is_from": "the Materials Project"}], "energy_above_that_mixture_meV_per_atom": 18}, "notes_on_the_results": {"notes": ["The formation energy is relative to antiferromagnetic δ-Mn (lower in r²SCAN than its usual form), ferromagnetic fcc Ni, fcc Pt and hcp Zn.", "Its electrons could fill whole bands, but these overlap the next by at least 1.55 eV."]}, "run_times": {"relaxation_and_ground_state": ["The learned potential PET-OMat, first guess at the structure, which DFT may not use (4 atoms): 9 s on 4 vCPUs (AMD EPYC).", "Our DFT code, r²SCAN single point, 11 runs (spin-polarised): from 7 s (4 atoms, 200 k-points) to 45 s (16 atoms, 200 k-points, light settings) on 4 vCPUs (AMD EPYC), summing to 3.7 min.", "Our DFT code, r²SCAN single point, 3 runs (spin-polarised, light settings): from 9 s (8 atoms, 500 k-points) to 22 s (16 atoms, 256 k-points) on 16 vCPUs (AMD EPYC), summing to 47 s.", "Our DFT code, r²SCAN relaxation (4 atoms, 800 k-points, spin-polarised, 6 steps): 24 s on 4 vCPUs (AMD EPYC).", "Our DFT code, r²SCAN relaxation, 3 runs (spin-polarised, 5 steps): from 16 s (8 atoms, 384 k-points) to 28 s (16 atoms, 240 k-points) on 16 vCPUs (AMD EPYC), summing to 68 s.", "Our DFT code, r²SCAN single point with band energies (8 atoms, 810 k-points, bands at 205 k-points, spin-polarised): 21 s on 16 vCPUs (AMD EPYC).", "Our DFT code, r²SCAN single point with density of states (8 atoms, 216 k-points, 1,728-point k-mesh for the density of states, spin-polarised): 17 s on 16 vCPUs (AMD EPYC).", "Our DFT code, r²SCAN+SOC single point with density of states (8 atoms, 216 k-points, 1,728-point k-mesh for the density of states): 39 s on 16 vCPUs (AMD EPYC).", "Together these used 68 vCPU-minutes."]}}